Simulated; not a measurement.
{"pair": "S–Mn", "atomic_numbers": [16, 25], "series": ["Short-range repulsion between S and another atom", "Short-range repulsion between Mn and another atom"], "about": "The energy of two neutral atoms as they're pushed together, over that of the separate atoms in the same method. It sets how an ion scatters and slows in plasma etching, sputtering and implantation. Each value is that of the lowest electronic state found with the nuclei at rest. A real collision can be too fast to stay in that state, and can eject electrons, and in a solid the neighbours change the last few eV.", "method": "All-electron calculations in PySCF, spin-unrestricted, with scalar relativity (spin-free X2C), Gaussian nuclei, density fitting and no spin–orbit coupling. The basis is Dyall's uncontracted all-electron triple-zeta one, to which we added even-tempered diffuse functions, and d and f functions in its gaps. It has no counterpoise correction. Of the functionals, r²SCAN is the main one, and only ωB97M-V has a term for dispersion.", "search": "At each distance r²SCAN searched the spins and the numbers of filled σ, π, δ and φ orbitals, in the like double-zeta basis, with real orbitals and the symmetry C2v. It moved one electron at a time, tried the neighbouring distances' configurations and orbitals, and tried opposite spins on the two atoms. The other methods ranked up to twelve of its configurations within 2 eV of its lowest, in that basis. Its own lowest few and each of theirs were then run in the triple-zeta basis, where each method gives its lowest. They all start from r²SCAN's orbitals, so they can miss a state that it puts higher or lacks, as where Hartree–Fock would part the two spins further, or slide into another of the same symmetry. No solution's stability was tested, so one may be a saddle point, and too high. For each free atom, up to eight within 2 eV were run in every method. A d-block atom was also run from every high-spin filling of its s and d orbitals, and of their hybrids. Under about 100 eV, Hartree–Fock then made a like search of its own for the pair, and gives the lower of its two results. MP2 and CCSD(T) weren't run on that search's states.", "correlated_methods": "CCSD(T) is unrestricted MP2 in the triple-zeta basis, plus the difference between CCSD(T) and MP2 in the double-zeta one, without its highest empty orbitals. For the pair it's the lowest over the configurations that are lowest in r²SCAN, ωB97M-V or MP2. A run with an amplitude over 0.6 has broken down, and isn't counted, for the pair or for an atom. CCSD(T) also needs the same Hartree–Fock determinant in both bases. So under 100 eV it isn't given where a jump in the difference between their MP2 correlation energies suggests otherwise, as at about 0.2% of points. MP2 and CCSD(T) correlate the outer 29 of the 41 electrons, and are given only at distances where a gap still lies between those and the rest. In MP2 tests of four heavy pairs that freeze shallow shells, that raised the repulsion by up to 4% at 20 to 110 eV, and by up to 16% at a few eV.", "formulas": "ZBL, Kr–C and Molière aren't calculations of this pair. They're the general screened Coulomb formulas that simulators of sputtering and implantation use, with the last two on Firsov's screening length, as in SDTrimSP's manual (Mutzke et al., report IPP 2019-02).", "numerical_checks": "A sample of 89 pairs was searched again, about twice as widely. Atoms with open d shells are the hardest to search, and there is one such atom in 39 of those pairs, and two in 14. Of the sample's 1845 distances, the second search was over 0.05 eV lower at 5 (at worst by 0.08 eV, for Mg–La at 2.2 Å, or 4% of its energy of 2.11 eV), and the first at 4 (at worst by 0.12 eV, for Br–Zr at 2 Å, or 7.1% of its energy of -1.67 eV). At 24 test geometries of 12 pairs, a much finer grid, exact integrals on the same density, and dropping fewer nearly dependent functions each moved r²SCAN's repulsion by at most 0.004 eV, and at most 0.7%.", "lab_check": "This sort of pair hasn't been checked against measurements, which we have only for pairs of noble gases. Pairs of noble gases missed our check against 26 curves of 14 pairs, which were fitted to the scattering of fast beams between 1954 and 1974, and mostly come from one review (Leonas, Sov. Phys. Usp. 15, 266 (1973)). At the middles of those curves, from 0.4 to 78 eV, r²SCAN's closest approach is off by a mean 5.4% (the mark was 5%, the signed mean is +3.7% and the worst 13%), CCSD(T)'s by 5.4% and the ZBL formula's by 9.7%. In its changes between pairs, of a mean 0.61 Å, r²SCAN is off by 21% (the mark was a third), with the right sign in 219 of the 222 over 0.1 Å.", "free_atoms_in_r²SCAN": {"S": {"spin": 2, "highest_filled_level_eV": -6.39}, "Mn": {"spin": 5, "highest_filled_level_eV": -4.55}}, "energies_eV": [{"distance_Å": 0.2, "r²SCAN": 7683.5, "LDA": 7666.7, "PBE0": 7680.3, "ωB97M-V": 7684.6, "Hartree–Fock": 7690.2, "MP2": 7684.3, "CCSD(T)": 7685.2, "ZBL": 7613.1, "Kr–C": 7779.3, "Molière": 7518.1}, {"distance_Å": 0.25, "r²SCAN": 4895.7, "LDA": 4881.1, "PBE0": 4893.6, "ωB97M-V": 4896.9, "Hartree–Fock": 4905.4, "MP2": 4898.6, "CCSD(T)": 4899.7, "ZBL": 4746.7, "Kr–C": 4917.1, "Molière": 4827.5}, {"distance_Å": 0.3, "r²SCAN": 3205.0, "LDA": 3193.3, "PBE0": 3203.2, "ωB97M-V": 3206.0, "Hartree–Fock": 3211.4, "MP2": 3205.9, "CCSD(T)": 3206.8, "ZBL": 3128.7, "Kr–C": 3287.2, "Molière": 3306.7}, {"distance_Å": 0.35, "r²SCAN": 2179.2, "LDA": 2169.3, "PBE0": 2178.1, "ωB97M-V": 2180.2, "Hartree–Fock": 2185.2, "MP2": 2179.6, "CCSD(T)": 2180.5, "ZBL": 2148.8, "Kr–C": 2286.1, "Molière": 2371.2}, {"distance_Å": 0.4, "r²SCAN": 1530.4, "LDA": 1521.4, "PBE0": 1529.9, "ωB97M-V": 1531.9, "Hartree–Fock": 1538.4, "MP2": 1531.4, "CCSD(T)": 1532.9, "ZBL": 1524.0, "Kr–C": 1637.8, "Molière": 1758.0}, {"distance_Å": 0.45, "r²SCAN": 1101.9, "LDA": 1093.2, "PBE0": 1101.4, "ωB97M-V": 1103.2, "Hartree–Fock": 1110.5, "MP2": 1103.1, "CCSD(T)": 1104.6, "ZBL": 1109.2, "Kr–C": 1201.3, "Molière": 1335.7}, {"distance_Å": 0.5, "r²SCAN": 813.3, "LDA": 805.2, "PBE0": 812.7, "ωB97M-V": 814.2, "Hartree–Fock": 822.0, "MP2": 813.5, "CCSD(T)": 815.5, "ZBL": 824.8, "Kr–C": 898.3, "Molière": 1033.8}, {"distance_Å": 0.6, "r²SCAN": 475.0, "LDA": 469.0, "PBE0": 474.8, "ωB97M-V": 475.8, "Hartree–Fock": 482.4, "MP2": 475.1, "CCSD(T)": 476.8, "ZBL": 479.8, "Kr–C": 526.4, "Molière": 644.2}, {"distance_Å": 0.7, "r²SCAN": 284.5, "LDA": 279.7, "PBE0": 284.7, "ωB97M-V": 285.5, "Hartree–Fock": 291.8, "MP2": 284.4, "CCSD(T)": 286.2, "ZBL": 293.9, "Kr–C": 324.0, "Molière": 416.0}, {"distance_Å": 0.8, "r²SCAN": 165.7, "LDA": 161.5, "PBE0": 166.0, "ωB97M-V": 166.7, "Hartree–Fock": 173.4, "MP2": 165.1, "CCSD(T)": 167.2, "ZBL": 187.1, "Kr–C": 207.2, "Molière": 275.2}, {"distance_Å": 0.9, "r²SCAN": 98.05, "LDA": 93.83, "PBE0": 98.76, "ωB97M-V": 99.17, "Hartree–Fock": 106.8, "MP2": 96.29, "CCSD(T)": 99.52, "ZBL": 122.7, "Kr–C": 136.5, "Molière": 185.2}, {"distance_Å": 1.0, "r²SCAN": 60.31, "LDA": 56.77, "PBE0": 61.02, "ωB97M-V": 61.37, "Hartree–Fock": 68.63, "MP2": 60.01, "CCSD(T)": 62.12, "ZBL": 82.38, "Kr–C": 92.03, "Molière": 126.3}, {"distance_Å": 1.1, "r²SCAN": 38.45, "LDA": 35.51, "PBE0": 38.82, "ωB97M-V": 39.3, "Hartree–Fock": 44.77, "MP2": 37.37, "CCSD(T)": 39.65, "ZBL": 56.43, "Kr–C": 63.21, "Molière": 87.01}, {"distance_Å": 1.2, "r²SCAN": 23.82, "LDA": 21.25, "PBE0": 24.24, "ωB97M-V": 24.7, "Hartree–Fock": 29.9, "MP2": 23.51, "CCSD(T)": 25.1, "ZBL": 39.33, "Kr–C": 44.05, "Molière": 60.45}, {"distance_Å": 1.3, "r²SCAN": 14.1, "LDA": 11.85, "PBE0": 14.68, "ωB97M-V": 15.09, "Hartree–Fock": 20.2, "MP2": 14.26, "CCSD(T)": 15.51, "ZBL": 27.83, "Kr–C": 31.06, "Molière": 42.3}, {"distance_Å": 1.4, "r²SCAN": 7.477, "LDA": 5.545, "PBE0": 8.166, "ωB97M-V": 8.598, "Hartree–Fock": 13.57, "MP2": 8.025, "CCSD(T)": 8.951, "ZBL": 19.97, "Kr–C": 22.11, "Molière": 29.77}, {"distance_Å": 1.5, "r²SCAN": 2.983, "LDA": 1.282, "PBE0": 3.705, "ωB97M-V": 4.218, "Hartree–Fock": 8.563, "MP2": 4.116, "CCSD(T)": 4.497, "ZBL": 14.52, "Kr–C": 15.86, "Molière": 21.06}, {"distance_Å": 1.6, "r²SCAN": 0.011, "LDA": -1.494, "PBE0": 0.721, "ωB97M-V": 1.236, "Hartree–Fock": 4.999, "MP2": 1.314, "CCSD(T)": 1.483, "ZBL": 10.68, "Kr–C": 11.45, "Molière": 14.97}, {"distance_Å": 1.8, "r²SCAN": -2.987, "LDA": -4.196, "PBE0": -2.344, "ωB97M-V": -1.845, "Hartree–Fock": 1.0, "MP2": -1.626, "CCSD(T)": -1.619, "ZBL": 5.97, "Kr–C": 6.052, "Molière": 7.645}], "closest_approach": {"about": "The turning point of a head-on collision with that energy in the centre-of-mass frame, by interpolating each method's energies.", "values": [{"energy_eV": 1, "distance_Å": {"r²SCAN": 1.561, "LDA": 1.508, "PBE0": 1.588, "ωB97M-V": 1.61, "Hartree–Fock": 1.8, "MP2": 1.614, "CCSD(T)": 1.621, "ZBL": 2.504, "Kr–C": 2.389, "Molière": 2.426}, "formulas'_errors_in_%_of_r²SCAN's_distance": {"ZBL": 60.4, "Kr–C": 53.0, "Molière": 55.4}, "of_the_methods_but_Hartree–Fock": {"spread_in_%_of_r²SCAN's_distance": 7.2, "against_ZBL": "all stop the atoms closer together"}}, {"energy_eV": 3, "distance_Å": {"r²SCAN": 1.5, "LDA": 1.455, "PBE0": 1.52, "ωB97M-V": 1.536, "Hartree–Fock": 1.673, "MP2": 1.536, "CCSD(T)": 1.545, "ZBL": 2.055, "Kr–C": 2.026, "Molière": 2.085}, "formulas'_errors_in_%_of_r²SCAN's_distance": {"ZBL": 37.1, "Kr–C": 35.1, "Molière": 39.0}, "of_the_methods_but_Hartree–Fock": {"spread_in_%_of_r²SCAN's_distance": 6.0, "against_ZBL": "all stop the atoms closer together"}}, {"energy_eV": 10, "distance_Å": {"r²SCAN": 1.357, "LDA": 1.325, "PBE0": 1.368, "ωB97M-V": 1.375, "Hartree–Fock": 1.468, "MP2": 1.363, "CCSD(T)": 1.381, "ZBL": 1.622, "Kr–C": 1.642, "Molière": 1.72}, "formulas'_errors_in_%_of_r²SCAN's_distance": {"ZBL": 19.5, "Kr–C": 21.0, "Molière": 26.7}, "of_the_methods_but_Hartree–Fock": {"spread_in_%_of_r²SCAN's_distance": 4.1, "against_ZBL": "all stop the atoms closer together"}}, {"energy_eV": 30, "distance_Å": {"r²SCAN": 1.153, "LDA": 1.134, "PBE0": 1.155, "ωB97M-V": 1.159, "Hartree–Fock": 1.199, "MP2": 1.148, "CCSD(T)": 1.161, "ZBL": 1.278, "Kr–C": 1.31, "Molière": 1.398}, "formulas'_errors_in_%_of_r²SCAN's_distance": {"ZBL": 10.9, "Kr–C": 13.7, "Molière": 21.3}, "of_the_methods_but_Hartree–Fock": {"spread_in_%_of_r²SCAN's_distance": 2.4, "against_ZBL": "all stop the atoms closer together"}}, {"energy_eV": 100, "distance_Å": {"r²SCAN": 0.896, "LDA": 0.888, "PBE0": 0.898, "ωB97M-V": 0.898, "Hartree–Fock": 0.914, "MP2": 0.893, "CCSD(T)": 0.899, "ZBL": 0.951, "Kr–C": 0.978, "Molière": 1.062}, "formulas'_errors_in_%_of_r²SCAN's_distance": {"ZBL": 6.1, "Kr–C": 9.2, "Molière": 18.6}, "of_the_methods_but_Hartree–Fock": {"spread_in_%_of_r²SCAN's_distance": 1.2, "against_ZBL": "all stop the atoms closer together"}}, {"energy_eV": 300, "distance_Å": {"r²SCAN": 0.69, "LDA": 0.687, "PBE0": 0.69, "ωB97M-V": 0.69, "Hartree–Fock": 0.695, "MP2": 0.69, "CCSD(T)": 0.691, "ZBL": 0.696, "Kr–C": 0.717, "Molière": 0.779}, "formulas'_errors_in_%_of_r²SCAN's_distance": {"ZBL": 0.8, "Kr–C": 3.9, "Molière": 12.9}, "of_the_methods_but_Hartree–Fock": {"spread_in_%_of_r²SCAN's_distance": 0.6, "against_ZBL": "all stop the atoms closer together"}}, {"energy_eV": 1000, "distance_Å": {"r²SCAN": 0.4656, "LDA": 0.4642, "PBE0": 0.4655, "ωB97M-V": 0.4657, "Hartree–Fock": 0.467, "MP2": 0.4657, "CCSD(T)": 0.466, "ZBL": 0.4671, "Kr–C": 0.4812, "Molière": 0.507}, "formulas'_errors_in_%_of_r²SCAN's_distance": {"ZBL": 0.3, "Kr–C": 3.4, "Molière": 8.8}, "of_the_methods_but_Hartree–Fock": {"spread_in_%_of_r²SCAN's_distance": 0.4, "against_ZBL": "all stop the atoms closer together"}}, {"energy_eV": 3000, "distance_Å": {"r²SCAN": 0.3083, "LDA": 0.3078, "PBE0": 0.3082, "ωB97M-V": 0.3083, "Hartree–Fock": 0.3085, "MP2": 0.3083, "CCSD(T)": 0.3083, "ZBL": 0.3054, "Kr–C": 0.3121, "Molière": 0.314}, "formulas'_errors_in_%_of_r²SCAN's_distance": {"ZBL": -0.9, "Kr–C": 1.3, "Molière": 1.9}, "of_the_methods_but_Hartree–Fock": {"spread_in_%_of_r²SCAN's_distance": 0.2, "against_ZBL": "all stop the atoms farther apart"}}]}, "momentum_transfer_cross_section": {"about": "The classical scattering integral of 1 − cos θ over the impact area, at that energy in the centre-of-mass frame, by our own quadrature. A calculated curve counts only where it's positive, so the pair's attraction is left out. The nuclear stopping is the energy that the moving atom loses to one at rest, integrated over the impact area, and so is that area times half its loss in a head-on collision. It's for the elements' mean masses, and leaves out electronic stopping.", "values": [{"energy_eV": 100, "area_Å²": {"r²SCAN": 3.0, "LDA": 2.93, "PBE0": 3.0, "ωB97M-V": 3.01, "MP2": 2.97, "CCSD(T)": 3.02, "ZBL": 3.42, "Kr–C": 3.63, "Molière": 4.23}, "formulas'_errors_in_%_of_r²SCAN's_area": {"ZBL": 14.2, "Kr–C": 21.1, "Molière": 41.3}, "nuclear_stopping": {"S on Mn": {"energy_in_the_laboratory_eV": 158, "eV_Å²": {"r²SCAN": 221.0, "ZBL": 252.0}}, "Mn on S": {"energy_in_the_laboratory_eV": 271, "eV_Å²": {"r²SCAN": 378.0, "ZBL": 432.0}}}}, {"energy_eV": 300, "area_Å²": {"r²SCAN": 1.81, "LDA": 1.79, "PBE0": 1.81, "ωB97M-V": 1.81, "MP2": 1.8, "CCSD(T)": 1.81, "ZBL": 1.9, "Kr–C": 2.02, "Molière": 2.4}, "formulas'_errors_in_%_of_r²SCAN's_area": {"ZBL": 5.1, "Kr–C": 11.7, "Molière": 32.5}, "nuclear_stopping": {"S on Mn": {"energy_in_the_laboratory_eV": 475, "eV_Å²": {"r²SCAN": 400.0, "ZBL": 420.0}}, "Mn on S": {"energy_in_the_laboratory_eV": 814, "eV_Å²": {"r²SCAN": 685.0, "ZBL": 720.0}}}}, {"energy_eV": 1000, "area_Å²": {"r²SCAN": 0.898, "LDA": 0.892, "PBE0": 0.898, "ωB97M-V": 0.899, "MP2": 0.898, "CCSD(T)": 0.9, "ZBL": 0.9, "Kr–C": 0.957, "Molière": 1.1}, "formulas'_errors_in_%_of_r²SCAN's_area": {"ZBL": 0.3, "Kr–C": 6.5, "Molière": 22.5}, "nuclear_stopping": {"S on Mn": {"energy_in_the_laboratory_eV": 1584, "eV_Å²": {"r²SCAN": 662.0, "ZBL": 664.0}}, "Mn on S": {"energy_in_the_laboratory_eV": 2714, "eV_Å²": {"r²SCAN": 1130.0, "ZBL": 1140.0}}}}, {"energy_eV": 3000, "area_Å²": {"r²SCAN": 0.412, "LDA": 0.411, "PBE0": 0.412, "ωB97M-V": 0.413, "MP2": 0.413, "CCSD(T)": 0.413, "ZBL": 0.408, "Kr–C": 0.431, "Molière": 0.457}, "formulas'_errors_in_%_of_r²SCAN's_area": {"ZBL": -1.0, "Kr–C": 4.4, "Molière": 10.9}, "nuclear_stopping": {"S on Mn": {"energy_in_the_laboratory_eV": 4751, "eV_Å²": {"r²SCAN": 912.0, "ZBL": 903.0}}, "Mn on S": {"energy_in_the_laboratory_eV": 8141, "eV_Å²": {"r²SCAN": 1560.0, "ZBL": 1550.0}}}}]}, "electronic_states": {"about": "In r²SCAN. The screening is the energy as a share of the bare nuclei's repulsion. The spin is the excess of electrons with one spin over those with the other, or 2S. Where S² is well over S(S + 1), the determinant mixes several spin states, and its spin needn't be the true ground state's. Other methods' spins are given where their lowest configuration's differs. A dipole is positive if the second atom's end is. The next configuration's energy is over the lowest's, and is given only where one that was run lies within 1 eV. It has to differ in its numbers of σ, π, δ or φ electrons, or of doubly filled orbitals.", "values": [{"distance_Å": 0.2, "screening": 0.267, "electrons": "18 σ, 19 π, 4 δ", "spin": 1, "S²": 0.77, "highest_filled_level_eV": -5.1, "dipole_D": -4.48, "starts_tried": 8}, {"distance_Å": 0.25, "screening": 0.212, "electrons": "20 σ, 17 π, 4 δ", "spin": 1, "S²": 0.77, "highest_filled_level_eV": -3.7, "dipole_D": -3.11, "starts_tried": 10}, {"distance_Å": 0.3, "screening": 0.167, "electrons": "20 σ, 17 π, 4 δ", "spin": 1, "S²": 0.77, "highest_filled_level_eV": -3.23, "dipole_D": -3.23, "starts_tried": 9}, {"distance_Å": 0.35, "screening": 0.132, "electrons": "20 σ, 17 π, 4 δ", "spin": 1, "S²": 0.76, "highest_filled_level_eV": -3.02, "dipole_D": -3.11, "starts_tried": 10}, {"distance_Å": 0.4, "screening": 0.106, "electrons": "19 σ, 18 π, 4 δ", "spin": 3, "S²": 3.75, "highest_filled_level_eV": -3.98, "dipole_D": 0.07, "starts_tried": 11}, {"distance_Å": 0.45, "screening": 0.0861, "electrons": "19 σ, 18 π, 4 δ", "spin": 3, "S²": 3.75, "highest_filled_level_eV": -4.34, "dipole_D": 0.07, "next_configuration_eV": 0.64, "starts_tried": 11}, {"distance_Å": 0.5, "screening": 0.0706, "electrons": "18 σ, 19 π, 4 δ", "spin": 1, "S²": 0.75, "highest_filled_level_eV": -3.64, "dipole_D": 4.04, "starts_tried": 9}, {"distance_Å": 0.6, "screening": 0.0495, "electrons": "18 σ, 19 π, 4 δ", "spin": 1, "S²": 0.76, "highest_filled_level_eV": -4.81, "dipole_D": 3.25, "starts_tried": 9}, {"distance_Å": 0.7, "screening": 0.0346, "electrons": "19 σ, 18 π, 4 δ", "spin": 3, "S²": 3.76, "highest_filled_level_eV": -4.92, "dipole_D": 2.17, "spin_in_other_methods": {"ωB97M-V": 1, "Hartree–Fock": 1}, "next_configuration_eV": 0.42, "starts_tried": 12}, {"distance_Å": 0.8, "screening": 0.023, "electrons": "19 σ, 18 π, 4 δ", "spin": 3, "S²": 3.76, "highest_filled_level_eV": -5.2, "dipole_D": 2.5, "next_configuration_eV": 0.57, "starts_tried": 17}, {"distance_Å": 0.9, "screening": 0.0153, "electrons": "20 σ, 17 π, 4 δ", "spin": 1, "S²": 0.76, "highest_filled_level_eV": -4.01, "dipole_D": 2.2, "spin_in_other_methods": {"Hartree–Fock": 3}, "next_configuration_eV": 0.41, "starts_tried": 18}, {"distance_Å": 1.0, "screening": 0.0105, "electrons": "20 σ, 18 π, 3 δ", "spin": 3, "S²": 3.76, "highest_filled_level_eV": -4.39, "dipole_D": 2.13, "spin_in_other_methods": {"LDA": 1, "Hartree–Fock": 5}, "next_configuration_eV": 0.35, "starts_tried": 29}, {"distance_Å": 1.1, "screening": 0.00734, "electrons": "21 σ, 18 π, 2 δ", "spin": 5, "S²": 8.75, "highest_filled_level_eV": -5.04, "dipole_D": 0.53, "spin_in_other_methods": {"LDA": 3, "MP2": 1}, "next_configuration_eV": 0.04, "starts_tried": 24}, {"distance_Å": 1.2, "screening": 0.00496, "electrons": "21 σ, 18 π, 2 δ", "spin": 5, "S²": 8.76, "highest_filled_level_eV": -4.66, "dipole_D": 1.1, "spin_in_other_methods": {"LDA": 1, "MP2": 1}, "next_configuration_eV": 0.37, "starts_tried": 44}, {"distance_Å": 1.3, "screening": 0.00318, "electrons": "21 σ, 18 π, 2 δ", "spin": 5, "S²": 8.76, "highest_filled_level_eV": -4.63, "dipole_D": 1.54, "spin_in_other_methods": {"LDA": 1, "ωB97M-V": 3, "MP2": 1}, "next_configuration_eV": 0.34, "starts_tried": 38}, {"distance_Å": 1.4, "screening": 0.00182, "electrons": "21 σ, 18 π, 2 δ", "spin": 5, "S²": 8.76, "highest_filled_level_eV": -4.73, "dipole_D": 2.01, "spin_in_other_methods": {"ωB97M-V": 3}, "next_configuration_eV": 0.46, "starts_tried": 39}, {"distance_Å": 1.5, "screening": 0.000777, "electrons": "21 σ, 18 π, 2 δ", "spin": 5, "S²": 8.77, "highest_filled_level_eV": -4.89, "dipole_D": 2.52, "next_configuration_eV": 0.68, "starts_tried": 35}, {"distance_Å": 1.6, "screening": 3.01e-06, "electrons": "21 σ, 18 π, 2 δ", "spin": 5, "S²": 8.79, "highest_filled_level_eV": -5.05, "dipole_D": 3.06, "next_configuration_eV": 0.93, "starts_tried": 35}, {"distance_Å": 1.8, "screening": -0.000933, "electrons": "21 σ, 18 π, 2 δ", "spin": 5, "S²": 8.81, "highest_filled_level_eV": -5.31, "dipole_D": 4.2, "starts_tried": 35}]}, "convergence_with_the_basis": [{"distance_Å": 0.3, "r²SCAN_eV": {"double_zeta": 3236.8, "triple_zeta": 3205.0, "quadruple_zeta": 3202.8}, "triple_over_quadruple_in_%": 0.1}, {"distance_Å": 0.7, "r²SCAN_eV": {"double_zeta": 288.6, "triple_zeta": 284.5, "quadruple_zeta": 284.1}, "triple_over_quadruple_in_%": 0.1}, {"distance_Å": 1.2, "r²SCAN_eV": {"double_zeta": 24.3, "triple_zeta": 23.82, "quadruple_zeta": 23.77}, "triple_over_quadruple_in_%": 0.2}, {"distance_Å": 1.5, "r²SCAN_eV": {"double_zeta": 3.11, "triple_zeta": 2.983, "quadruple_zeta": 2.965}, "triple_over_quadruple_in_%": 0.6}], "against_VASP": {"about": "How close VASP's PAW files can come. These are other runs than those above: r²SCAN without spin and with Fermi smearing of 0.3 eV, for the pair and its atoms, so that both codes treat spin and occupations alike. The values are free energies. VASP had its PBE-made files, a cubic box of 11 Å and the stated cutoff. Its error is against PySCF with all electrons, and includes those of its frozen cores, its overlapping spheres, its cutoff and its box, and that of PySCF's basis. The box's reached 3.5% in tests with Cs, at 3 eV. VASP's error is given as a percentage only where the all-electron repulsion is over 3 eV. A null is a run that didn't converge or finish, as VASP's may not where its spheres overlap far.", "values": [{"distance_Å": 0.8, "all_electrons_eV": 160.8, "VASP_eV": {"S and Mn at 400 eV": 70.32, "S and Mn_pv at 400 eV": 101.6, "S_h and Mn_sv_GW at 900 eV": 113.7}, "error_in_%": {"S and Mn at 400 eV": -56.3, "S and Mn_pv at 400 eV": -36.8, "S_h and Mn_sv_GW at 900 eV": -29.3}}, {"distance_Å": 0.9, "all_electrons_eV": 92.65, "VASP_eV": {"S and Mn at 400 eV": 47.2, "S and Mn_pv at 400 eV": 63.31, "S_h and Mn_sv_GW at 900 eV": 71.82}, "error_in_%": {"S and Mn at 400 eV": -49.1, "S and Mn_pv at 400 eV": -31.7, "S_h and Mn_sv_GW at 900 eV": -22.5}}, {"distance_Å": 1.0, "all_electrons_eV": 55.12, "VASP_eV": {"S and Mn at 400 eV": 33.12, "S and Mn_pv at 400 eV": 41.54, "S_h and Mn_sv_GW at 900 eV": 46.61}, "error_in_%": {"S and Mn at 400 eV": -39.9, "S and Mn_pv at 400 eV": -24.6, "S_h and Mn_sv_GW at 900 eV": -15.4}}, {"distance_Å": 1.1, "all_electrons_eV": 33.5, "VASP_eV": {"S and Mn at 400 eV": 23.65, "S and Mn_pv at 400 eV": 27.88, "S_h and Mn_sv_GW at 900 eV": 30.23}, "error_in_%": {"S and Mn at 400 eV": -29.4, "S and Mn_pv at 400 eV": -16.8, "S_h and Mn_sv_GW at 900 eV": -9.8}}, {"distance_Å": 1.2, "all_electrons_eV": 19.08, "VASP_eV": {"S and Mn at 400 eV": 15.78, "S and Mn_pv at 400 eV": 17.64, "S_h and Mn_sv_GW at 900 eV": 18.14}, "error_in_%": {"S and Mn at 400 eV": -17.3, "S and Mn_pv at 400 eV": -7.6, "S_h and Mn_sv_GW at 900 eV": -4.9}}, {"distance_Å": 1.3, "all_electrons_eV": 9.541, "VASP_eV": {"S and Mn at 400 eV": 8.947, "S and Mn_pv at 400 eV": 9.591, "S_h and Mn_sv_GW at 900 eV": 9.33}, "error_in_%": {"S and Mn at 400 eV": -6.2, "S and Mn_pv at 400 eV": 0.5, "S_h and Mn_sv_GW at 900 eV": -2.2}}, {"distance_Å": 1.4, "all_electrons_eV": 3.299, "VASP_eV": {"S and Mn at 400 eV": 3.5, "S and Mn_pv at 400 eV": 3.641, "S_h and Mn_sv_GW at 900 eV": 3.234}, "error_in_%": {"S and Mn at 400 eV": 6.1, "S and Mn_pv at 400 eV": 10.4, "S_h and Mn_sv_GW at 900 eV": -2.0}}, {"distance_Å": 1.5, "all_electrons_eV": -0.731, "VASP_eV": {"S and Mn at 400 eV": -0.43, "S and Mn_pv at 400 eV": -0.47, "S_h and Mn_sv_GW at 900 eV": -0.769}}, {"distance_Å": 1.6, "all_electrons_eV": -3.241, "VASP_eV": {"S and Mn at 400 eV": -3.025, "S and Mn_pv at 400 eV": -3.105, "S_h and Mn_sv_GW at 900 eV": -3.266}}, {"distance_Å": 1.8, "all_electrons_eV": -5.465, "VASP_eV": {"S and Mn at 400 eV": -5.402, "S and Mn_pv at 400 eV": -5.435, "S_h and Mn_sv_GW at 900 eV": -5.472}}, {"distance_Å": 2.0, "all_electrons_eV": -5.725, "VASP_eV": {"S and Mn at 400 eV": -5.708, "S and Mn_pv at 400 eV": -5.714, "S_h and Mn_sv_GW at 900 eV": -5.723}}]}, "run_times": ["a free atom's levels in PySCF, in r²SCAN and then Hartree–Fock, to choose its frozen core, 2 runs (1 atoms): 3 to 7 s each on 16 vCPUs (AMD EPYC).", "all-electron runs of a free atom in PySCF: a search of its configurations in r²SCAN, and then LDA, PBE0, ωB97M-V, Hartree–Fock, MP2 and CCSD(T), 2 runs (1 atoms): 11 to 37 s each on 16 vCPUs (AMD EPYC).", "all-electron runs of the pair at each distance in PySCF: a search of its configurations in r²SCAN, and then LDA, PBE0, ωB97M-V, Hartree–Fock, MP2 and CCSD(T) (2 atoms): 3,703 s on 16 vCPUs (AMD EPYC).", "a search of the pair's configurations, in all-electron Hartree–Fock in PySCF (2 atoms): 455 s on 16 vCPUs (AMD EPYC).", "all-electron runs of a free atom in PySCF, from each high-spin filling of its s and d orbitals: r²SCAN, LDA, PBE0, ωB97M-V, Hartree–Fock, MP2 and CCSD(T) (1 atoms): 79 s on 16 vCPUs (Intel Xeon).", "all-electron r²SCAN single points without spin in PySCF, of the pair and its atoms (2 atoms): 116 s on 16 vCPUs (Intel Xeon)."]}